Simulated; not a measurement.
{"title": "Ligand's swap with surface hydrogen, on Si(100)-(2×1), with one H on each dimer atom: MoO₂Cl₂ swaps Cl for the hydrogen of Si–H", "sort": "ligand's swap with surface hydrogen", "process": "Steps of this sort occur in area-selective deposition. These molecules and this surface are one of many combinations that were calculated for comparison, and need not be a working process.", "equation": "Si–H* + MoO₂Cl₂ → Si–Cl* + MoHO₂Cl", "notation": "A star marks what is bound to the surface.", "surface": "Si(100)-(2×1), with one H on each dimer atom", "molecules": ["MoO₂Cl₂, dichlorodioxomolybdenum"], "series": [{"series": "on several surfaces: MoO₂Cl₂ swaps Cl for the hydrogen of X–H", "what_changes": "the surface", "here": "Si(100)-(2×1), with one H on each dimer atom"}, {"series": "on Si(100)-(2×1), with one H on each dimer atom: a precursor of Mo swaps Cl for the hydrogen of Si–H", "what_changes": "the rest of the precursor", "here": "MoO₂Cl₂"}], "method": {"slab": "The slab was cut from the bulk crystal, with 7 atomic layers and an H-capped back. The lowest 2 layers and their H are held. The cell has r²SCAN+rVV10's own lattice constants. This is the flat monohydride, whereas a wafer that was last cleaned in HF is rougher and richer in H. For this record DFT relaxed all but the 32 held atoms of the slab's 80 (Si₅₆H₂₄), in a periodic cell of 10.87 by 10.87 Å at 90° (1.18 nm²) that is 27.5 Å high.", "dft": "Plane-wave PAW DFT in our DFT code, with a cutoff of 540 eV (around which the plane waves fade out), a 2×2 mesh of k-points shifted from Γ by 0.5 and 0.5 of a step, Gaussian smearing of 0.01 eV and a dipole correction. Each gas is one molecule in a box, at the same cutoff. Structures were converged on r²SCAN+rVV10's own forces, to 0.03 eV/Å unless a doubt says otherwise, by our optimiser, in which a learned potential only chooses the next point. Each energy is then a single point with a search for lower electronic states, magnetic ones included. The values in HSE06-D3(BJ), rev-vdW-DF2 and RPBE are such single points on r²SCAN+rVV10's structures, and not those methods' own minima or saddles. RPBE has no dispersion term, so can put a state that dispersion binds, as it does a large adsorbed molecule, far too high.", "search": "Paths were searched with the potential PET-MAD (PET-MAD-S 1.6, learned from r²SCAN without spin), with D3(BJ) added. From 2 choices of reacting atoms it relaxed 224 poses with the bonds half made, tried to climb from 32 of them to saddles, and drove the bonds from 20 other starts, and found 42 paths, repeats included. A second learned potential made 167 further searches for saddles and relaxed 200 poses of the adsorbed gas. The path that is given began as the second potential's proposal. 7 of the lowest paths were then tried in DFT. The record gives one that runs downhill from the gas if there is one, and otherwise the lowest, preferring those without side reactions. Each saddle has a negative curvature in DFT, and was followed down on both sides. A lower path, or another reaction altogether, may exist. Any barrier between the gas and the path's start wasn't searched for in DFT.", "clusters": "A value “on a cluster” is the slab's in HSE06-D3(BJ), plus the named method's less HSE06-D3(BJ)'s on H10Cl2MoO2Si4, which is cut from each structure around the reacting atoms, with H on its 8 cut bonds. A gas is its own cluster. Those runs are our DFT code's, all-electron and scalar-relativistic, with the functionals in x2c-TZVPPall with added diffuse functions, and with no counterpoise correction. CCSD(T) is on restricted Hartree–Fock orbitals, with a frozen core and frozen natural orbitals, in x2c-TZVPPall, and MP2 adds the step to x2c-QZVPPall with diffuse functions, without extrapolating. Whatever the cluster leaves out, such as most of a molecule's binding by dispersion, stays the hybrid's. As a test of the cut, the change from r²SCAN+rVV10 to HSE06-D3(BJ) in the barrier differs by 0.01 eV between cluster and slab, or 1% of that value.", "zero_point_terms": "They are harmonic, from the vibrations of 11 atoms at and around the reacting bonds, with all the others held. Each is for r²SCAN+rVV10's own states, and needn't suit a method whose value is between others.", "warnings": "The optimiser's points go through the program's interface for dynamics, which can warn of a trajectory's energy whenever the search jumps to an unrelated structure. A real change of electronic state at a given structure shows against its single point, and is then listed as a doubt."}, "known_errors": ["This sort of step hasn't been checked against measurements. Where 17 of our saddles' energies from the gas were set against experiments, mostly for small molecules on silicon and metals, r²SCAN+rVV10 was off by 0.38 eV on average (70% of their mean size), and too low in 16. On the same structures the error was 0.30 eV (55%) in rev-vdW-DF2, 0.28 eV (51%) in RPBE.", "In 97 random steps of this kind, searched with one potential, a second search with twice the tries found a path more than 0.1 eV lower, or one with no barrier, in 16, where barriers averaged 0.9 eV. Three slower ones hadn't ended, and neither search can find a mechanism that wasn't among its routes.", "On our structures, mostly of non-metals, VASP's single points repeated 133 of r²SCAN+rVV10's barriers to 0.008 eV on average (1% of their mean size), and 159 reaction energies to 0.012 eV (1%). A finer k-mesh moved such values by under 0.01 eV on average (under 1%), and by 0.17 eV at most.", "Energies are electronic ones, extrapolated to no smearing, with no zero-point, thermal or entropy terms and no spin–orbit coupling. They hold for this slab and coverage, and the slab's size wasn't varied for this case."], "reacting_bonds": {"site_and_mechanism": "at a SiH bonded to three Si", "bonds_to_form": ["Si55–Cl84", "Mo81–H79"], "bonds_to_break": ["Si55–H79"], "bonds_free_to_break_or_stay": ["Mo81–Cl84"]}, "outcome": "One saddle was found on the path.", "values": [{"quantity": "barrier", "definition": "The energy of the saddle less that of the adsorbed complex. The path itself starts 0.04 eV above the latter, and no barrier between those two was calculated.", "eV": {"r²SCAN+rVV10": 1.01, "CCSD(T) on a cluster": 1.05, "HSE06-D3(BJ)": 0.95, "rev-vdW-DF2": 0.93, "RPBE": 1.11, "ωB97M-V on a cluster": 1.05}, "agreement": "The slab's 3 methods with dispersion span 0.08 eV, or 8% of r²SCAN+rVV10's value.", "zero_point_term_to_add_eV": {"r²SCAN+rVV10": -0.02}}, {"quantity": "saddle's energy from the gas", "definition": "The energy of the saddle less that of the reactants apart. It's negative where the saddle lies below the gas's level.", "eV": {"r²SCAN+rVV10": 0.57, "CCSD(T) on a cluster": null, "HSE06-D3(BJ)": 0.31, "rev-vdW-DF2": 0.55, "RPBE": 1.53, "ωB97M-V on a cluster": 0.45}, "agreement": "The slab's 3 methods with dispersion agree on the sign, and span 0.26 eV, or 46% of r²SCAN+rVV10's value. RPBE, without dispersion, has the same sign as r²SCAN+rVV10.", "zero_point_term_to_add_eV": {"r²SCAN+rVV10": 0.0}}, {"quantity": "reverse barrier", "definition": "The energy of the saddle less that of the path's end.", "eV": {"r²SCAN+rVV10": 0.51, "CCSD(T) on a cluster": 0.68, "HSE06-D3(BJ)": 0.56, "rev-vdW-DF2": 0.47, "RPBE": 0.61, "ωB97M-V on a cluster": 0.76}, "agreement": "The slab's 3 methods with dispersion span 0.09 eV, or 18% of r²SCAN+rVV10's value.", "zero_point_term_to_add_eV": {"r²SCAN+rVV10": -0.01}}, {"quantity": "largest rise", "definition": "Each method's own largest rise from one state to a later one, between the reactants and the products, among the states that it calculated. In r²SCAN+rVV10 it's from the adsorbed complex to the saddle.", "eV": {"r²SCAN+rVV10": 1.01, "CCSD(T) on a cluster": 1.05, "HSE06-D3(BJ)": 1.05, "rev-vdW-DF2": 0.93, "RPBE": 1.53, "ωB97M-V on a cluster": 1.05}, "agreement": "The slab's 3 methods with dispersion span 0.12 eV, or 12% of r²SCAN+rVV10's value.", "zero_point_term_to_add_eV": {"r²SCAN+rVV10": -0.02}}, {"quantity": "adsorption energy", "definition": "The energy of the adsorbed complex less that of the reactants apart. It's negative where the gas binds, before it reacts. Only places near the reacting sites were searched.", "eV": {"r²SCAN+rVV10": -0.44, "CCSD(T) on a cluster": null, "HSE06-D3(BJ)": -0.64, "rev-vdW-DF2": -0.38, "RPBE": 0.42, "ωB97M-V on a cluster": -0.6}, "agreement": "The slab's 3 methods with dispersion agree on the sign, and span 0.26 eV, or 59% of r²SCAN+rVV10's value. RPBE, without dispersion, has the opposite sign to r²SCAN+rVV10.", "zero_point_term_to_add_eV": {"r²SCAN+rVV10": 0.02}}, {"quantity": "reaction energy", "definition": "The energy of the products apart less that of the reactants apart. It's negative where the step releases energy. The surface after was relaxed from this path's end, and may not be in its lowest form.", "eV": {"r²SCAN+rVV10": 0.55, "CCSD(T) on a cluster": null, "HSE06-D3(BJ)": 0.41, "rev-vdW-DF2": 0.5, "RPBE": 0.57, "ωB97M-V on a cluster": 0.31}, "agreement": "The slab's 3 methods with dispersion agree on the sign, and span 0.14 eV, or 25% of r²SCAN+rVV10's value. RPBE, without dispersion, has the same sign as r²SCAN+rVV10.", "zero_point_term_to_add_eV": {"r²SCAN+rVV10": -0.02}}, {"quantity": "reaction energy before anything leaves", "definition": "The energy of the path's end less that of the reactants apart.", "eV": {"r²SCAN+rVV10": 0.06, "CCSD(T) on a cluster": null, "HSE06-D3(BJ)": -0.26, "rev-vdW-DF2": 0.08, "RPBE": 0.92, "ωB97M-V on a cluster": -0.31}, "agreement": "The slab's 3 methods with dispersion disagree on the sign, and span 0.34 eV. RPBE, without dispersion, has the same sign as r²SCAN+rVV10. ωB97M-V on a cluster has the opposite sign to r²SCAN+rVV10.", "zero_point_term_to_add_eV": {"r²SCAN+rVV10": 0.0}}, {"quantity": "desorption energy of what leaves", "definition": "The energy of the products apart less that of the path's end. It includes the surface's relaxation afterwards, and no barrier to it was searched for.", "eV": {"r²SCAN+rVV10": 0.49, "CCSD(T) on a cluster": null, "HSE06-D3(BJ)": 0.66, "rev-vdW-DF2": 0.41, "RPBE": -0.34, "ωB97M-V on a cluster": 0.61}, "agreement": "The slab's 3 methods with dispersion agree on the sign, and span 0.25 eV, or 51% of r²SCAN+rVV10's value. RPBE, without dispersion, has the opposite sign to r²SCAN+rVV10.", "zero_point_term_to_add_eV": {"r²SCAN+rVV10": -0.03}}], "rate_constants": {"about": "log₁₀ of rates in s⁻¹ over one saddle at one site, by harmonic transition-state theory. Each takes its method's energies, and r²SCAN+rVV10's quantum vibrations of the atoms that the zero-point terms cover, with those under 50 cm⁻¹ raised to that. The spread is that of the methods with dispersion. It isn't the whole error, since tunnelling, other paths, anharmonic motion and the other atoms' entropy are left out. None is given where a barrier is too low for the theory, or from a molecule that the method binds by under 3kT. They haven't been checked against measurements, and aren't rates of growth or etching.", "tables": [{"of": "From the gas over the saddle. It's for a free site and an ideal gas at 1 Torr, and holds while adsorbed molecules mostly desorb again. None is given where they would mostly fill the site.", "rates": [{"celsius": 100, "log10_per_second": {"r²SCAN+rVV10": -7.9, "HSE06-D3(BJ)": -4.4, "rev-vdW-DF2": -7.6, "RPBE": -20.9, "ωB97M-V on a cluster": -6.3}, "spread_in_decades": 3.5}, {"celsius": 200, "log10_per_second": {"r²SCAN+rVV10": -6.1, "HSE06-D3(BJ)": -3.4, "rev-vdW-DF2": -5.9, "RPBE": -16.3, "ωB97M-V on a cluster": -4.8}, "spread_in_decades": 2.7}, {"celsius": 300, "log10_per_second": {"r²SCAN+rVV10": -4.9, "HSE06-D3(BJ)": -2.7, "rev-vdW-DF2": -4.8, "RPBE": -13.4, "ωB97M-V on a cluster": -3.9}, "spread_in_decades": 2.2}, {"celsius": 400, "log10_per_second": {"r²SCAN+rVV10": -4.1, "HSE06-D3(BJ)": -2.1, "rev-vdW-DF2": -3.9, "RPBE": -11.3, "ωB97M-V on a cluster": -3.2}, "spread_in_decades": 2.0}]}, {"of": "From the adsorbed complex over the saddle. The molecule can desorb instead, so this doesn't rank gases by how readily they react.", "rates": [{"celsius": 100, "log10_per_second": {"r²SCAN+rVV10": -1.2, "CCSD(T) on a cluster": null, "HSE06-D3(BJ)": -0.4, "rev-vdW-DF2": -0.2, "RPBE": null, "ωB97M-V on a cluster": -1.8}}, {"celsius": 200, "log10_per_second": {"r²SCAN+rVV10": 1.6, "CCSD(T) on a cluster": null, "HSE06-D3(BJ)": 2.3, "rev-vdW-DF2": 2.4, "RPBE": null, "ωB97M-V on a cluster": 1.2}}, {"celsius": 300, "log10_per_second": {"r²SCAN+rVV10": 3.5, "CCSD(T) on a cluster": null, "HSE06-D3(BJ)": 4.0, "rev-vdW-DF2": 4.1, "RPBE": null, "ωB97M-V on a cluster": 3.1}}, {"celsius": 400, "log10_per_second": {"r²SCAN+rVV10": 4.8, "CCSD(T) on a cluster": null, "HSE06-D3(BJ)": 5.2, "rev-vdW-DF2": 5.3, "RPBE": null, "ωB97M-V on a cluster": 4.4}}]}, {"of": "Backwards from the path's end over the saddle. The molecule can desorb instead, so this doesn't rank gases by how readily they react.", "rates": [{"celsius": 100, "log10_per_second": {"r²SCAN+rVV10": 5.3, "CCSD(T) on a cluster": null, "HSE06-D3(BJ)": 4.5, "rev-vdW-DF2": 5.8, "RPBE": null, "ωB97M-V on a cluster": 1.9}}, {"celsius": 200, "log10_per_second": {"r²SCAN+rVV10": 6.7, "CCSD(T) on a cluster": null, "HSE06-D3(BJ)": 6.1, "rev-vdW-DF2": 7.1, "RPBE": null, "ωB97M-V on a cluster": 4.1}}, {"celsius": 300, "log10_per_second": {"r²SCAN+rVV10": 7.6, "CCSD(T) on a cluster": null, "HSE06-D3(BJ)": 7.1, "rev-vdW-DF2": 8.0, "RPBE": null, "ωB97M-V on a cluster": 5.4}}, {"celsius": 400, "log10_per_second": {"r²SCAN+rVV10": 8.3, "CCSD(T) on a cluster": null, "HSE06-D3(BJ)": 7.8, "rev-vdW-DF2": 8.6, "RPBE": null, "ωB97M-V on a cluster": 6.4}}]}]}, "notes": ["A separate search over sites and conformers found no product of this equation alone that lies more than 0.05 eV below this path's.", "CCSD(T) on a cluster gave no energy for the arriving gas and the leaving gas. Its T₁ diagnostic of 0.025 is too large for one reference to be trusted."], "states": {"about": "All of these are r²SCAN+rVV10's, unless a key names another method. An atom's number is its place in the cell, and a bonded neighbour is any atom within about 1.3 times the sum of the covalent radii, which at a saddle can be a mere contact. Energies count from the surface before the step, with any arriving gas far away. An imaginary wavenumber is from DFT's curvature along a direction that the optimiser's model gave, so its size is a lower limit. Stiff vibrations are the harmonic ones above 1300 cm⁻¹, of the atoms around the reacting bonds alone. Bader's charges are left out where their basins were doubtful, and on a slab with covalent bonds between like atoms, where their signs can mislead. Löwdin's are on another scale, and are too positive by the electrons that their orbitals miss, as their mean shows. A slab's gap and edges are those of the whole thin slab at its k-points, surface states and underside included, so they aren't the material's own. Those points omit Γ, so they can overstate even the slab's gap, and serve only to compare states. Where a molecule has no bound empty level, its LUMO is a state of its box. The dipole is the whole cell's, and is positive where its positive end is on top.", "in_order": [{"state": "the surface before the step", "is": "a minimum", "lengths_Å": {"Si55–H79": 1.49}, "stiff_vibrations_per_cm": [2155, 2161], "bonded_neighbours_Å": {"Si55": "H79 1.49, Si42 2.36, Si47 2.36, Si54 2.41", "H79": "Si55 1.49"}, "loewdin_charges_e": {"Si55": 0.15, "H79": -0.04, "mean of all atoms": 0.04}, "gap_eV": {"r²SCAN+rVV10": 1.69, "HSE06-D3(BJ)": 2.12}, "band_edges_from_the_vacuum_eV": {"r²SCAN+rVV10": {"highest_filled": -5.24, "lowest_empty": -3.56}, "HSE06-D3(BJ)": {"highest_filled": -5.49, "lowest_empty": -3.37}}, "dipole_e_Å": 0.04}, {"state": "the arriving gas", "is": "a molecule of MoO₂Cl₂", "lengths_Å": {"Mo81–Cl84": 2.25}, "bonded_neighbours_Å": {"Mo81": "O82 1.68, O83 1.68, Cl85 2.25, Cl84 2.25", "Cl84": "Mo81 2.25"}, "loewdin_charges_e": {"Mo81": 1.56, "Cl84": -0.27, "mean of all atoms": 0.04}, "homo_lumo_gap_eV": {"r²SCAN+rVV10": 4.18, "HSE06-D3(BJ)": 5.28}}, {"state": "the adsorbed complex", "is": "a minimum off the path, the lowest that was found with the gas whole, which may lie at another site", "energy_eV": -0.44, "lengths_Å": {"Mo81–Cl84": 2.25, "Mo81–H76": 2.64, "Mo81–H79": 2.91}, "stiff_vibrations_per_cm": [2157, 2171], "bonded_neighbours_Å": {"H76": "Si52 1.50", "H79": "Si55 1.49", "Mo81": "O83 1.67, O82 1.69, Cl84 2.25, Cl85 2.26", "Cl84": "Mo81 2.25"}, "loewdin_charges_e": {"H76": -0.11, "H79": -0.08, "Mo81": 1.54, "Cl84": -0.25, "mean of all atoms": 0.04}, "gap_eV": {"r²SCAN+rVV10": 0.8, "HSE06-D3(BJ)": 1.31}, "dipole_e_Å": 0.0}, {"state": "the path's start", "is": "a minimum", "energy_eV": -0.4, "lengths_Å": {"Si55–Cl84": 4.57, "Mo81–H79": 2.99, "Si55–H79": 1.49, "Mo81–Cl84": 2.25}}, {"state": "the saddle", "is": "a saddle", "energy_eV": 0.57, "lengths_Å": {"Si55–Cl84": 2.41, "Mo81–H79": 1.82, "Si55–H79": 1.78, "Mo81–Cl84": 2.48}, "angles_deg": {"H79–Si55–Cl84": 70, "Mo81–Cl84–Si55": 84, "Si55–H79–Mo81": 130, "Cl84–Mo81–H79": 68}, "imaginary_wavenumber_per_cm": 71, "stiff_vibrations_per_cm": [1485, 2167], "bonded_neighbours_Å": {"Si55": "H79 1.78, Si42 2.36, Si47 2.39, Si54 2.43, Cl84 2.41", "H79": "Si55 1.78, Mo81 1.82", "Mo81": "O83 1.68, O82 1.69, H79 1.82, Cl85 2.29, Cl84 2.48", "Cl84": "Si55 2.41, Mo81 2.48"}, "loewdin_charges_e": {"Si55": 0.3, "H79": -0.17, "Mo81": 1.48, "Cl84": -0.25, "mean of all atoms": 0.04}, "gap_eV": {"r²SCAN+rVV10": 1.25, "HSE06-D3(BJ)": 1.76}, "dipole_e_Å": -0.28}, {"state": "the path's end", "is": "a minimum", "energy_eV": 0.06, "lengths_Å": {"Si55–Cl84": 2.11, "Mo81–H79": 1.73, "Si55–H79": 3.44, "Mo81–Cl84": 3.07}, "stiff_vibrations_per_cm": [1850, 2175], "bonded_neighbours_Å": {"Si55": "Cl84 2.11, Si42 2.35, Si47 2.35, Si54 2.41", "H79": "Mo81 1.73", "Mo81": "O83 1.68, O82 1.68, H79 1.73, Cl85 2.29", "Cl84": "Si55 2.11"}, "loewdin_charges_e": {"Si55": 0.35, "H79": -0.23, "Mo81": 1.46, "Cl84": -0.22, "mean of all atoms": 0.04}, "gap_eV": {"r²SCAN+rVV10": 1.65, "HSE06-D3(BJ)": 2.08}, "dipole_e_Å": -0.49}, {"state": "the surface after the step", "is": "a minimum", "lengths_Å": {"Si55–Cl84": 2.08}, "stiff_vibrations_per_cm": [2164], "bonded_neighbours_Å": {"Si55": "Cl84 2.08, Si42 2.35, Si47 2.35, Si54 2.41", "Cl84": "Si55 2.08"}, "loewdin_charges_e": {"Si55": 0.37, "Cl84": -0.25, "mean of all atoms": 0.04}, "gap_eV": {"r²SCAN+rVV10": 1.67, "HSE06-D3(BJ)": 2.1}, "band_edges_from_the_vacuum_eV": {"r²SCAN+rVV10": {"highest_filled": -5.45, "lowest_empty": -3.78}, "HSE06-D3(BJ)": {"highest_filled": -5.7, "lowest_empty": -3.61}}, "dipole_e_Å": -0.1}, {"state": "the leaving gas", "is": "a molecule of MoHO₂Cl", "lengths_Å": {"Mo81–H79": 1.71}, "stiff_vibrations_per_cm": [1935], "bonded_neighbours_Å": {"H79": "Mo81 1.71", "Mo81": "O83 1.68, O82 1.68, H79 1.71, Cl85 2.25"}, "loewdin_charges_e": {"H79": -0.2, "Mo81": 1.5, "mean of all atoms": 0.04}, "homo_lumo_gap_eV": {"r²SCAN+rVV10": 4.02, "HSE06-D3(BJ)": 5.2}}]}, "structures": {"about": "Positions in Å of the reacting groups and the atoms that hold them, with the vacuum along +z. The slab is periodic in its plane, so two bonded atoms may be printed a cell apart. The minima and saddles are r²SCAN+rVV10's.", "the path's start": "Si42 6.87 9.43 13.74; Si47 9.59 12.15 13.72; Si54 10.38 8.65 14.93; Si55 8.69 10.35 14.93; H79 8.36 10.71 16.34; Mo81 5.86 11.29 17.87; O82 5.48 10.91 16.28; O83 7.04 12.47 17.86; Cl84 6.63 9.45 18.92; Cl85 4.02 12.05 18.92", "the saddle": "Si42 6.87 9.42 13.74; Si47 9.60 12.16 13.75; Si54 10.45 8.60 14.87; Si55 8.70 10.30 14.95; H79 7.71 11.51 15.79; Mo81 6.71 11.36 17.30; O82 5.35 11.21 16.30; O83 6.98 12.97 17.69; Cl84 8.62 9.78 17.30; Cl85 6.20 10.27 19.25", "the path's end": "Si42 6.86 9.43 13.71; Si47 9.59 12.17 13.70; Si54 10.37 8.65 14.96; Si55 8.67 10.36 14.88; H79 5.40 10.36 15.97; Mo81 5.34 9.91 17.63; O82 3.81 9.23 17.68; O83 5.23 11.42 18.36; Cl84 8.11 10.98 16.82; Cl85 6.74 8.56 18.82"}, "run_times": ["search for the step's paths with the learned potential PET-MAD and D3(BJ) (85 atoms): 2,129 s on 16 vCPUs (AMD EPYC).", "first guesses at the step's saddles with the learned potential PET-MAD and D3(BJ) (85 atoms): 204 s on 16 vCPUs (Intel Xeon).", "searches for saddles and their ends with a learned potential, and not DFT, 3 runs (85 atoms): 34 to 76 s each on one shared H100.", "turning groups about their bonds, with no energies: 2 s on 4 vCPUs (AMD EPYC).", "relaxations with a learned potential, and not DFT, 2 runs (80 to 85 atoms): 12 to 29 s each on one shared H100.", "checks of the proposed structures with the learned potential PET-MAD and D3(BJ), 2 runs (85 atoms): 28 to 70 s each on 8 vCPUs (AMD EPYC, Intel Xeon).", "r²SCAN+rVV10 relaxation in our DFT code, with the learned potential PET-MAD choosing the steps, 8 runs (80 to 85 atoms): 29 to 61 s each on 16 vCPUs (AMD EPYC).", "r²SCAN+rVV10 single point in our DFT code, with a search for lower electronic states, 11 runs (80 to 85 atoms): 55 to 261 s each on 16 vCPUs (AMD EPYC, Intel Xeon).", "r²SCAN+rVV10 relaxation of a molecule in our DFT code, with the learned potential PET-MAD choosing the steps, 2 runs (5 atoms): 17 to 38 s each on 8 vCPUs (AMD EPYC).", "r²SCAN+rVV10 single point of a molecule in our DFT code, with a search for lower electronic states, 2 runs (5 atoms): 25 to 66 s each on 8 vCPUs (AMD EPYC).", "r²SCAN+rVV10 search for saddles and their ends in our DFT code, with the learned potential PET-MAD choosing the steps (85 atoms): 1,090 s on 16 vCPUs (AMD EPYC).", "search for the lowest product with the learned potential PET-MAD and D3(BJ) (85 atoms): 151 s on 16 vCPUs (AMD EPYC).", "rev-vdW-DF2 single point of a molecule in our DFT code, with a search for lower electronic states, 2 runs (5 atoms): 18 to 33 s each on 8 vCPUs (AMD EPYC).", "RPBE single point of a molecule in our DFT code, with a search for lower electronic states, 2 runs (5 atoms): 9 to 17 s each on 8 vCPUs (AMD EPYC).", "HSE06-D3(BJ) single point of a molecule in our DFT code, with a search for lower electronic states, 2 runs (5 atoms): 19 to 47 s each on 8 vCPUs (AMD EPYC).", "rev-vdW-DF2 single point in our DFT code, with a search for lower electronic states (80 atoms): 41 s on 16 vCPUs (AMD EPYC).", "RPBE single point in our DFT code, with a search for lower electronic states (80 atoms): 24 s on 16 vCPUs (AMD EPYC).", "HSE06-D3(BJ) single point in our DFT code, with a search for lower electronic states (80 atoms): 13 s on one H200.", "rev-vdW-DF2 single points on 4 structures in our DFT code, with a search for lower electronic states (85 atoms): 254 s on 16 vCPUs (AMD EPYC).", "RPBE single points on 4 structures in our DFT code, with a search for lower electronic states (85 atoms): 226 s on 16 vCPUs (AMD EPYC).", "HSE06-D3(BJ) single points on 4 structures in our DFT code, with a search for lower electronic states (85 atoms): 81 s on one H200.", "r²SCAN+rVV10 force constants by finite differences in our DFT code, 5 runs (80 to 85 atoms): 297 to 749 s each on 16 vCPUs (AMD EPYC).", "r²SCAN+rVV10 force constants by finite differences in our DFT code, 2 runs (5 atoms): 70 to 182 s each on 8 vCPUs (AMD EPYC).", "single points of a molecule or a capped cluster in HSE06-D3(BJ), ωB97M-V, r²SCAN+rVV10, in a triple-zeta basis, in our DFT code, 7 runs (5 to 19 atoms): 7 to 48 s each on 8 vCPUs (AMD EPYC, Intel Xeon).", "CCSD(T) of a molecule or a capped cluster in a triple-zeta basis, with MP2 in a quadruple-zeta one, in our DFT code, 3 runs (5 to 14 atoms): 25 to 60 s each on 8 vCPUs (AMD EPYC, Intel Xeon).", "CCSD(T) of a molecule or a capped cluster in a triple-zeta basis, with MP2 in a quadruple-zeta one, in our DFT code (5 atoms): 16 s on 16 vCPUs (AMD EPYC).", "CCSD(T) of a molecule or a capped cluster in a triple-zeta basis, with MP2 in a quadruple-zeta one, in our DFT code, 3 runs (19 atoms): 92 to 101 s each on 32 vCPUs (AMD EPYC, Intel Xeon)."]}